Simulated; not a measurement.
{"formula": "C16H17NO5", "space_group": "P-1", "property": "effective masses", "method": {"name": "r²SCAN+rVV10 without spin–orbit coupling or phonons, as the bare bands' conductivity masses, averaged over each edge's carriers at 300 K", "program": "The DFT code and BoltzTraP2 26.3.1"}, "notes": ["A carrier's mass is the harmonic mean over directions.", "The distance to the next band is the least at one k-point, among the states within 0.1 eV of the edge.", "A density-of-states mass gives the effective density of states at 300 K, and can lie under the conductivity mass where a band isn't parabolic.", "Values are capped at 50 mₑ. A heavier mass is only rough, and the interpolation's noise can make it far too light.", "Coordinates of k are in the reciprocal axes of the conventional cell.", "The remaining notes are on the crystal's structure and ground state.", "In a crystal of molecules, the gap in r²SCAN+rVV10 was typically 35 to 45% narrower than by G₀W₀ in our tests."], "values": {"electron_mass_mₑ": 5.4, "electron_masses_by_direction_mₑ": {"along a": 2.2, "along b": 11, "normal to the ab plane": "over 50"}, "electron_density_of_states_mass_mₑ": 4.4, "effective_density_of_conduction_states_at_300_K_per_cm3": 2.3e+20, "conduction_bottom_at": "zone-boundary point k = (0, 0, 0.5)", "distance_to_the_next_conduction_band_eV": 0.02, "hole_mass_mₑ": 11, "hole_masses_by_direction_mₑ": {"along a": 4.4, "normal to the ac plane": 28, "normal to the ab plane": "over 50"}, "hole_density_of_states_mass_mₑ": 7.3, "effective_density_of_valence_states_at_300_K_per_cm3": 4.9e+20, "valence_top_at": "Γ", "distance_to_the_next_valence_band_eV": 0.01}, "structure": {"cell": {"a": 3.802, "b": 9.329, "c": 19.403, "alpha": 89.72, "beta": 80.72, "gamma": 88.41}, "sites": [["C", "2i", 0.0472, 0.3891, 0.1659], ["C", "2i", 0.0134, 0.6016, 0.9023], ["C", "2i", 0.0175, 0.7385, 0.7976], ["C", "2i", 0.1445, 0.7189, 0.9337], ["C", "2i", 0.1433, 0.8562, 0.8282], ["C", "2i", 0.2076, 0.1802, 0.5144], ["C", "2i", 0.2118, 0.3286, 0.5162], ["C", "2i", 0.2104, 0.8463, 0.8965], ["C", "2i", 0.3065, 0.1025, 0.5695], ["C", "2i", 0.3274, 0.8155, 0.0358], ["C", "2i", 0.3151, 0.3955, 0.573], ["C", "2i", 0.3598, 0.7657, 0.1086], ["C", "2i", 0.455, 0.5857, 0.3175], ["C", "2i", 0.4644, 0.9388, 0.3216], ["C", "2i", 0.4189, 0.1672, 0.6267], ["C", "2i", 0.4234, 0.3192, 0.6285], ["H", "2i", 0.0411, 0.4955, 0.0674], ["H", "2i", 0.148, 0.4799, 0.1907], ["H", "2i", 0.1702, 0.3442, 0.289], ["H", "2i", 0.2175, 0.1667, 0.2843], ["H", "2i", 0.1319, 0.1254, 0.4701], ["H", "2i", 0.1004, 0.7384, 0.1378], ["H", "2i", 0.1381, 0.3916, 0.4735], ["H", "2i", 0.1842, 0.7614, 0.6918], ["H", "2i", 0.1418, 0.908, 0.037], ["H", "2i", 0.1922, 0.9553, 0.7993], ["H", "2i", 0.3502, 0.7613, 0.264], ["H", "2i", 0.3056, 0.9867, 0.5692], ["H", "2i", 0.32, 0.9369, 0.9194], ["H", "2i", 0.3201, 0.5112, 0.5755], ["H", "2i", 0.4146, 0.1534, 0.9933], ["H", "2i", 0.4655, 0.8503, 0.1373], ["H", "2i", 0.5375, 0.6714, 0.1068], ["O", "2i", 0.1971, 0.6989, 0.0007], ["O", "2i", 0.3505, 0.641, 0.263], ["O", "2i", 0.3479, 0.8957, 0.2675], ["O", "2i", 0.4535, 0.454, 0.327], ["O", "2i", 0.481, 0.0697, 0.3342], ["N", "2i", -0.0486, 0.7473, 0.7256]], "relaxed_in": "r²SCAN+rVV10", "starting_structure": "a measured one from the Crystallography Open Database"}, "ground_state": {"method": "r²SCAN+rVV10", "program": "dft", "energy_above_hull_meV_per_atom": 167, "magnetic_order": "none"}, "notes_on_the_results": {"notes": ["The conduction band comes within 0.02 eV of its bottom at Γ too.", "Electrons, whose edge lies at the zone-boundary point k = (0, 0, 0.5): 2.17 mₑ along a, 10.8 along b and 69000 normal to the ab plane, with a harmonic mean of 5.41. Their band comes within 0.02 eV of that edge at Γ, where the gap counts as direct. Their density-of-states mass, with all bands and valleys, is 4.40 mₑ. At the edge's own wavevector, the next band lies 0.15 eV higher. Among the states within 0.1 eV of the edge, that vertical distance falls to about 0.02 eV.", "Holes, whose edge lies at Γ: 4.41 mₑ along a, 28.2 normal to the ac plane and 89000 normal to the ab plane, with a harmonic mean of 11.4. Their density-of-states mass, with all bands and valleys, is 7.29 mₑ. At the edge's own wavevector, the next band lies 0.07 eV lower. Among the states within 0.1 eV of the edge, that vertical distance falls to about 0.01 eV.", "The remaining notes are on the crystal's structure and ground state.", "Its volume ends 7% smaller than in the measured structure from which it began. The calculation leaves out thermal and zero-point expansion."], "on_the_method": {"known_error": "We have no test on crystals of molecules or on bands as narrow as its electrons' and holes', whose masses depend strongly on the functional, and whose real carriers often hop as small polarons."}}, "run_times": {"this_property": ["r²SCAN+rVV10 single point with band energies, 5 runs (78 atoms, 16 k-points): from 15 s (bands at 46 k-points) to 3.9 min (bands at 320 k-points) on 16 vCPUs, summing to 7.6 min.", "BoltzTraP2, band interpolation and Boltzmann transport (78 atoms, 4 bands, 146 irreducible k-points): 3 s on 4 vCPUs (AMD EPYC).", "Together these used 2.0 vCPU-hours."]}}